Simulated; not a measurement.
{"formula": "ScZr6Fe2", "space_group": "C2/m", "property": "orbital make-up of the electronic states", "method": {"name": "r²SCAN, with Löwdin's projections of the states", "program": "our DFT code", "known_error": "In our tests on 61 crystals, our DFT code and VASP agreed within 0.05 eV on a centre and 1 point on a share nine times in ten, but another choice of orbitals often changes a share by 10 to 60% of itself, and typically moves a centre by 0.1 eV, or by 0.3 for an early metal's d and 0.7 for a metal's p."}, "notes": ["Our DFT code projects the states on free atoms' orbitals, made orthogonal by Löwdin's method, and our own script averages over energy, so counts and shares are approximate.", "A shell's centre is the mean energy of the middle 80% of its filled states, over all its element's atoms, and its marks are the means around their 10% and 90% points. Its count includes its share of the bonds, so a formally empty shell has one too.", "Energies are from the Fermi level, and states are counted down to −12 eV, or −17 for Sc 3d and Zr 4d. A shell may have gaps between its marks, so its centre is a mean and needn't be a level. Weight in a distant band can pull a mark far out, and the centre too.", "Densities of states are of both spins, and are converged to about 5%, except beside narrow peaks and in dips. Those at the Fermi level are averaged over about 0.1 eV, so beside a steep edge they take in its tail.", "The rest of the states lies in shells that aren't named, such as most elements' outer s, or in no orbital, as between the atoms. Most metals' empty p shells aren't projected on, so their neighbours' counts and shares take in part of that weight.", "The d shell of Sc is wide enough to take in part of the neighbours' states, so its weight in the filled states and at the Fermi level can be too high.", "The remaining notes are on the crystal's structure and ground state.", "r²SCAN puts the magnetic metals Cr, Fe and Co too low in energy beside many of their compounds, so one that has been made can seem unstable, most of all where that element is among its competing phases.", "r²SCAN can give a metal moments that are too large, or that the real one lacks, and can choose the wrong order."], "values": {"filled_shells": {"Sc 3d": {"electrons_per_atom": 1.7, "centre_eV": -1.43, "lower_mark_eV": -3.0, "upper_mark_eV": -0.3}, "Zr 4d": {"electrons_per_atom": 3.2, "centre_eV": -1.66, "lower_mark_eV": -3.1, "upper_mark_eV": -0.4}, "Fe 3d": {"electrons_per_atom": 6.9, "centre_eV": -1.81, "lower_mark_eV": -3.0, "upper_mark_eV": -0.7}}, "states_at_the_fermi_level_per_eV_per_atom": 0.82, "mean_states_per_eV_per_atom_in_ranges_from_the_fermi_level": {"−1.5 to 0 eV": 1.23, "−0.3 to 0 eV": 0.84, "0 to 0.3 eV": 0.88, "0 to 1.5 eV": 1.08}, "shares_at_the_fermi_level_percent": {"Zr 4d": 65, "Fe 3d": 13, "Sc 3d": 7, "the rest": 15}, "states_at_the_fermi_level_per_eV_per_atom_of_its_element": {"Sc 3d": 0.54, "Zr 4d": 0.8, "Fe 3d": 0.47}}, "structure": {"cell": {"a": 11.005, "b": 3.326, "c": 10.608, "beta": 109.08}, "sites": [["Sc", "2a", 0, 0, 0], ["Zr", "4i", 0.0286, 0, 0.3134], ["Zr", "4i", 0.3037, 0, 0.1265], ["Zr", "4i", 0.3302, 0, 0.4268], ["Fe", "4i", 0.3272, 0, 0.7738]], "relaxed_in": "r²SCAN", "starting_structure": "a calculated one from the Alexandria database"}, "ground_state": {"method": "r²SCAN", "program": "our DFT code", "energy_above_hull_meV_per_atom": 101, "magnetic_order": "antiferromagnetic"}, "notes_on_the_results": {"notes": ["Within 1.5 eV of the Fermi level the density of states, per eV and atom and averaged over about 0.1 eV, is highest (1.69) at −1.20 eV. Within 1.5 eV of the Fermi level it is lowest (0.80) at −0.10 eV."]}, "run_times": {"this_property": ["Our DFT code, r²SCAN single point with density of states (18 atoms, 484 k-points, 2,400-point k-mesh for the density of states, spin-polarised): 10 min on 16 vCPUs (AMD EPYC)."]}}